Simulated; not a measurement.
{"formula": "HfMo2O8", "space_group": "P-31c", "property": "point defect", "of": {"defect": "interstitial H"}, "method": {"name": "HSE06 supercell at one k-point, with the atoms held where r²SCAN+rVV10 left them after a search in PBEsol, and corrected for its size", "program": "VASP 6.6.1, with our DFT code for the band gap and the permittivities, and pydefect 0.10.1 for the correction", "known_error": "This sort of defect wasn't checked systematically, but donors' levels deeper than 0.1 eV were 0.3 eV from measured ones on average, and anion vacancies' 0.5 eV."}, "notes": ["Charges from +1 to −3 were calculated, in a supercell of 66 atoms whose images lie 10.1 Å apart. There, at one mean-value k-point, away from Γ, VASP relaxed 17 defect structures with PBEsol, and then, with r²SCAN+rVV10, the best at each charge that the defect held. A relaxation stops, often at its first step in the second functional, once it is predicted to gain under 4 meV more in the first or 8 meV in the second, and that gain is counted. One that runs out of steps may have up to 50 meV left. The size correction (after Kumagai and Oba) uses a static permittivity of 7.2 to 13.3 by axis.", "Only its likeliest places were calculated, so a lower one may have been missed. Only the nearest neighbours are listed, so longer bonds may be left out.", "In such a compound of Mo, HSE06's gap may be too wide as well as too narrow, and the levels' depths err with it.", "The remaining notes are on the crystal's structure and ground state.", "A real form can lie above another if it is made at high pressure or temperature. DFT can also misrank two forms, as r²SCAN puts rutile above anatase, and hcp Co above bcc.", "In a wide-gap oxide of Ti, V, Nb, Ta, Mo or W, the gap in r²SCAN+rVV10 is typically 0 to 15% below the measured edge of absorption, by our tests."], "caution": "Some of these results are doubtful; see the notes after them.", "structure": {"cell": {"a": 10.069, "c": 11.401}, "sites": [["Hf", "2b", 0, 0, 0], ["Hf", "4f", "1/3", "2/3", 0.0296], ["Mo", "12i", 0.0166, 0.3429, 0.6529], ["O", "12i", 0.0052, 0.1693, 0.1047], ["O", "12i", 0.0514, 0.3643, 0.8001], ["O", "12i", 0.1634, 0.4966, 0.1307], ["O", "12i", 0.1618, 0.5008, 0.5721]], "relaxed_in": "r²SCAN+rVV10", "starting_structure": "a calculated one from the Materials Project"}, "values": {"host_band_gap_eV": 4.67, "stable_charges": [1, 0], "transition_levels": [{"charges": "+1/0", "above_valence_band_eV": 3.78, "below_conduction_band_eV": 0.88}]}, "ground_state": {"method": "r²SCAN+rVV10", "program": "our DFT code", "energy_above_hull_meV_per_atom": 22, "magnetic_order": "none"}, "notes_on_the_results": {"notes": ["VASP then ran HSE06 on five of the defect's structures and on the perfect cell, with the atoms held. Those are the states that were stable in r²SCAN or might become so, and the hybrid hasn't tested any other charge. The valence-band top is the perfect cell's highest level, moved by r²SCAN's step from its k-point to the true top, and the gap of 4.7 eV is HSE06's by our DFT code. These values leave out spin–orbit coupling, which narrows the ground state's gap by 0.07 eV.", "As the Fermi level rises through the gap, the defect's charge goes from +1 to 0. (+1/0) lies 3.78 eV above the valence-band top and 0.88 eV below the conduction-band bottom. No negative state was found to be stable in the gap (though the crossing (0/−1) lies only 0.45 eV inside the conduction band).", "Counting from the valence-band top, the study from r²SCAN+rVV10's energies, in the same gap, has (+1/0) at 3.81 eV.", "At a charge of +1, it has 1 O at 1.08 Å. At a charge of 0, with one unpaired electron and 80% of the atoms' spin on one Mo, it has 1 O at 1.01 Å.", "At a charge of 0, HSE06 leaves a force of 0.8 eV/Å, net of any in the perfect cell, on an atom, so that state might gain up to some tenths of an eV by relaxing.", "The remaining notes are on the crystal's structure and ground state.", "The crystal lies 22 meV per atom above another structure of this formula, one from the Materials Project in space group C2/c."]}, "run_times": {"this_property": ["Our DFT code, r²SCAN single point (66 atoms, 12 k-points): 25 s on 4 vCPUs (AMD EPYC).", "Our DFT code, r²SCAN single point (66 atoms, 4×4×4 k-mesh): 26 s on 16 vCPUs (AMD EPYC).", "Our DFT code, r²SCAN single point with band energies, 3 runs (66 atoms): from 20 s (12 k-points, bands at 10 k-points) to 33 s (12 k-points, bands at 13 k-points) on 16 vCPUs (AMD EPYC), summing to 75 s.", "Our DFT code, HSE06 single point with band energies (66 atoms, 2×2×2 k-mesh, bands at 1 k-point): 5.0 min on 32 vCPUs (AMD EPYC).", "Our DFT code, r²SCAN DFPT Γ-point phonons, permittivity and Born charges with their ground state (66 atoms, 12 k-points, further k-points of its own for the field's response): 7.9 min on 16 vCPUs (AMD EPYC).", "pydefect, finite-size charge corrections, 23 runs: 2 to 3 s each on 4 vCPUs (AMD EPYC), summing to 53 s.", "Its runs, timed or not, include those on the perfect crystal, and the semilocal search for the defect's structures."]}}